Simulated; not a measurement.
{"formula": "SrV4O10", "space_group": "Cm", "property": "band gap", "method": {"name": "HSE06, without phonons or spin–orbit coupling", "program": "dft", "known_error": "In our tests on seven magnetic oxides of Ti or V, HSE06's gap was 0.9 to 2.2 eV wider than the measured one."}, "notes": ["The least direct gap is taken within one spin.", "HSE06 can hold up moments and open a false gap in a compound that is really a metal, as many with one d electron or a mixed valence are.", "Coordinates of k are in the reciprocal axes of the conventional cell.", "The remaining notes are on the crystal's structure and ground state.", "r²SCAN+U can choose the wrong magnetic order, or give one to a crystal that really has none.", "A U can give moments to a compound with one d electron that really has none, as it does the metal SrVO₃, and VO₂, whose ions really pair."], "caution": "The crystal's structure or ground state is in some doubt; see the notes after the results.", "values": {"band_gap_eV": 1.52, "gap_type": "indirect", "valence_top_at": "zone-boundary point k = (0.5, 0.5, 0)", "conduction_bottom_at": "zone-boundary point k = (1, 0, 0)", "least_direct_gap_eV": 1.69, "least_direct_gap_at": "zone-boundary point k = (0.5, 0.5, −0.5)", "sizes_of_the_largest_moments_within_atomic_spheres_μB": {"V": 0.67, "O": 0.15}}, "structure": {"cell": {"a": 11.649, "b": 3.704, "c": 8.92, "beta": 91.67}, "sites": [["Sr", "2a", 0, 0, 0], ["V", "2a", 0.1714, 0, 0.3622], ["V", "2a", 0.3431, 0, 0.6866], ["V", "2a", 0.469, 0, 0.3654], ["V", "2a", 0.6398, 0, 0.6846], ["O", "2a", 0.0046, 0, 0.393], ["O", "2a", 0.1725, 0, 0.6438], ["O", "2a", 0.174, 0, 0.182], ["O", "2a", 0.3207, 0, 0.4213], ["O", "2a", 0.3701, 0, 0.8678], ["O", "2a", 0.46, 0, 0.1795], ["O", "2a", 0.4824, 0, 0.6198], ["O", "2a", 0.6148, 0, 0.8653], ["O", "2a", 0.6404, 0, 0.4143], ["O", "2a", 0.8072, 0, 0.6662]], "relaxed_in": "r²SCAN+U (U = 1 eV on V)", "starting_structure": "a calculated one from the Materials Project"}, "ground_state": {"method": "r²SCAN+U", "program": "dft", "energy_above_hull_meV_per_atom": 19, "band_gap_eV": 0.62, "magnetic_order": "ferromagnetic", "kind_of_order_is_decided_in_this_method": false}, "notes_on_the_results": {"notes": ["Both edges belong to the majority spin.", "The remaining notes are on the crystal's structure and ground state.", "The crystal lies 19 meV per atom above another structure of this formula, one from the Materials Project in space group P-1.", "The magnetic order is undecided, since the lowest states are too close to rank with confidence."]}, "run_times": {"this_property": ["HSE06 single point with band energies (15 atoms, 48 k-points, bands at 2 k-points, spin-polarised): 66 s on 16 vCPUs (AMD EPYC)."]}}